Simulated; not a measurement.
{"formula": "Ba5V5O14", "space_group": "P-3m1", "property": "surface energy and band edges", "of": {"face": "(0 1 -1 1)", "terminations": ["Ba, with O at 0.25 Å beneath it as cut", "Ba, with Ba at 0.44 Å and O at 0.69 Å beneath it as cut"]}, "method": {"name": "r²SCAN on a slab, with HSE06 for the band edges that are marked so", "program": "dft", "known_error": "Magnets with a gap are untested, and on ten faces of other crystals ionisation energies were on average 0.8 eV too low in r²SCAN and 0.4 eV off in HSE06, and up to 1.7 and 1.1 too low."}, "notes": ["The slab was started in the crystal's magnetic order, and no other was tried at the face.", "The band edges given are the crystal's own.", "The surface stress is rough: in our test on one face of a metal, it went from 0.8 to 1.9 N/m with the mesh and the thickness.", "The moments are sizes, for each element's outermost atoms, however deep those lie. Each is within a sphere whose radius is about 0.4 of its atom's shortest bond, so a change in that bond at the face changes the value by that alone.", "The cut breaks 26.6 Ba–O (2.64 to 3.35 Å) and 2.7 V–O (2.10 to 2.11 Å) bonds per nm², for the two new faces together.", "The slab's two sides differ, so its energy and stress are their means, and any pair of numbers is in the order of the terminations.", "The slab's atoms weren't shaken in DFT, so any distortion that orders the orbitals at the face may have been missed. In our tests with a U on six faces whose ions have a choice of orbitals, shaking lowered two surface energies, by 12 and 23%.", "The slab is bare and stoichiometric. A learned potential (PET-OMat) chose its cut and starting positions, from which r²SCAN relaxed it, with its middle held. A reconstruction may have been missed.", "The remaining notes are on the crystal's structure and ground state.", "r²SCAN can choose the wrong magnetic order, or give one to a crystal that really has none."], "caution": "Some of these results are doubtful; see the notes after them.", "values": {"mean_surface_energy_J_per_m2": 0.9, "ionisation_energy_eV": [2.02, 1.89], "electron_affinity_eV": [1.78, 1.66], "ionisation_energy_hse06_eV": [2.38, 1.65], "electron_affinity_hse06_eV": [1.52, 0.79], "work_function_eV": [2.02, 1.89], "mean_tensile_surface_stress_averaged_over_directions_N_per_m": 0.7, "outer_atoms_move_out_from_slab_middle_A": [{"Ba": -0.24}, {"Ba": -0.48}], "moment_within_spheres_of_topmost_atoms_μB": [{"V": 1.48}, {"V": 1.33}], "their_moment_within_spheres_in_the_crystal_μB": [{"V": 1.58}, {"V": 1.66}]}, "structure": {"cell": {"a": 5.78, "c": 12.003}, "sites": [["Ba", "1a", 0, 0, 0], ["Ba", "2d", "1/3", "2/3", 0.237], ["Ba", "2d", "1/3", "2/3", 0.571], ["V", "1b", 0, 0, 0.5], ["V", "2c", 0, 0, 0.2901], ["V", "2d", "1/3", "2/3", 0.8669], ["O", "2d", "1/3", "2/3", 0.0078], ["O", "6i", 0.1527, 0.8473, 0.397], ["O", "6i", 0.1691, 0.8309, 0.8131]], "relaxed_in": "r²SCAN", "starting_structure": "a calculated one from the Materials Project", "slab": {"atoms": 144, "thickness_A": 27.8, "surface_cell": {"a": 5.76, "b": 13.34, "gamma": 102.5}}}, "ground_state": {"method": "r²SCAN", "program": "dft", "energy_above_hull_meV_per_atom": 0, "magnetic_order": "ferrimagnetic"}, "notes_on_the_results": {"notes": ["The slab has next to no gap. That may be because its faces have states of their own or charge passes between them, but also because its d or f electrons have filled other orbitals than in the crystal, so all its values are doubtful.", "HSE06 was run on a mesh that is coarse for a slab with no gap, so its band edges are less sure.", "HSE06 changes the step in potential across the face by 1.0 eV, far more than usual, so its band edges are less sure.", "In r²SCAN+U (U = 1 eV on V) the crystal has a gap of 0.37 eV. Here it's relaxed and cut without the U, which our slabs keep only for closed shells, or for magnets with a clear gap. The slab's d or f electrons may still have settled in other orbitals than the crystal's, which isn't checked directly.", "Another cut of this face gives 0.9 J/m², as the mean of its two sides.", "The remaining notes are on the crystal's structure and ground state.", "Learned potentials relaxed some other structures of this formula and put them higher, and DFT didn't calculate them, so one may still be lower.", "A distortion to a lower symmetry strains the crystal by up to 0.3% and shifts atoms by up to 0.03 Å, which is averaged out in the structure that is given.", "Without a U, the gap in r²SCAN of a compound with moments on an open d shell can be several times too narrow."]}, "run_times": {"this_property": ["The learned potential PET-OMat, first guess at the structure, which DFT may not use (48 atoms): 16 s on 4 vCPUs (AMD EPYC).", "The learned potential PET-OMat, screening and relaxations of candidate slabs, 6 runs: from 9 s (at most 96 atoms) to 9.0 min (at most 200 atoms, 5 faces) on 16 vCPUs, summing to 25 min.", "r²SCAN single point, 27 runs (spin-polarised): from 23 min (48 atoms, 360 k-points) to 17 h (240 atoms, 25 k-points, cell with vacuum) on 32 vCPUs, summing to 80 h.", "r²SCAN single point, 10 runs (spin-polarised): from 3.7 min (48 atoms, 60 k-points) to 87 min (144 atoms, 4 k-points, cell with vacuum) on 16 vCPUs, summing to 3.5 h.", "r²SCAN relaxation in a fixed cell, 6 runs (spin-polarised, cell with vacuum): from 75 min (96 atoms, 8 k-points, 12 steps) to 5.0 h (96 atoms, 21 k-points, 9 steps) on 16 vCPUs, summing to 18 h.", "r²SCAN relaxation in a fixed cell, 9 runs (spin-polarised, cell with vacuum): from 5.0 h (240 atoms, 4 k-points, 6 steps) to 15 h (144 atoms, 4 k-points, 13 steps) on 32 vCPUs, summing to 80 h.", "r²SCAN single point with band energies, 3 runs (spin-polarised, cell with vacuum): from 3.9 h (240 atoms, 9 k-points, bands at 14 k-points) to 6.6 h (240 atoms, 25 k-points, bands at 14 k-points) on 32 vCPUs, summing to 17 h.", "r²SCAN single point with band energies (24 atoms, 24 k-points, bands at 1 k-point, spin-polarised): 1.8 min on 4 vCPUs (Intel Xeon).", "r²SCAN single point with band energies (24 atoms, 50 k-points, bands at 1 k-point, spin-polarised): 63 s on 16 vCPUs (Intel Xeon).", "HSE06 single point with band energies, 2 runs (24 atoms, 24 k-points, bands at 3 k-points, spin-polarised): 4.2 to 30 min each on 16 vCPUs.", "PBEsol+U single point, 2 runs (24 atoms, 9 k-points, spin-polarised): 29 s to 4.6 min each on 4 vCPUs (Intel Xeon).", "PBEsol+U search for the lowest filling of the orbitals (24 atoms, 9 k-points, spin-polarised, light settings): 6.4 min on 4 vCPUs (Intel Xeon).", "HSE06 single point, with its SCF unconverged, 5 runs (spin-polarised, cell with vacuum): from 45 min to 92 min (both of those: 144 atoms, 4 k-points) on 32 vCPUs, summing to 5.5 h.", "HSE06 single point (96 atoms, 8 k-points, spin-polarised, cell with vacuum): 16 h on 32 vCPUs (AMD EPYC).", "r²SCAN single point, with its SCF unconverged, 4 runs (spin-polarised, cell with vacuum): from 58 min (144 atoms, 15 k-points) to 5.6 h (240 atoms, 9 k-points) on 32 vCPUs (AMD EPYC), summing to 8.9 h.", "r²SCAN single point, with its SCF unconverged (96 atoms, 15 k-points, spin-polarised, cell with vacuum): 50 min on 16 vCPUs (Intel Xeon).", "r²SCAN single point, out of memory, 4 runs (spin-polarised, cell with vacuum): from 3 s (96 atoms, 60 k-points) to 6 s (144 atoms, 15 k-points) on 32 vCPUs (Intel Xeon), summing to 16 s.", "r²SCAN relaxation in a fixed cell, with its SCF unconverged, 3 runs (spin-polarised, cell with vacuum): from 33 min (96 atoms, 8 k-points) to 82 min (144 atoms, 4 k-points) on 16 vCPUs (AMD EPYC), summing to 2.7 h.", "r²SCAN relaxation in a fixed cell, with its SCF unconverged (144 atoms, 12 k-points, spin-polarised, cell with vacuum, 3 steps): 4.6 h on 32 vCPUs (AMD EPYC).", "HSE06 single point, out of memory, 4 runs (spin-polarised, cell with vacuum): from 53 s (96 atoms, 8 k-points) to 3.3 min (144 atoms, 4 k-points) on 16 vCPUs, summing to 6.7 min.", "r²SCAN relaxation in a fixed cell, out of memory (144 atoms, 12 k-points, spin-polarised, cell with vacuum): 16 s on 32 vCPUs (Intel Xeon).", "Together these used 7206 vCPU-hours.", "These runs were for 7 cuts of its faces together."]}}